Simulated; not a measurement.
{"formula": "WMoS4", "space_group": "P-3m1", "property": "shifts of the vibrations at Γ with pressure", "method": {"name": "harmonic modes at Γ, from force constants by displacements in r²SCAN+rVV10, in cells with 2% less and more volume, with the shape and atoms relaxed", "program": "The DFT code, with our own scripts for the modes and their slopes", "known_error": "In our tests on 14 insulators without moments, half of 62 measured slopes, all under 10 cm⁻¹ per GPa, were met within 0.4, and nine in ten within 1.1."}, "notes": ["A Grüneisen parameter is −d ln ν/d ln V, and a slope is that times the frequency over the bulk modulus, both at zero pressure and 0 K.", "Under 50 cm⁻¹ neither a Grüneisen parameter nor a slope counts as a value, since a small error in the forces can change them much.", "In our tests, two codes' Grüneisen parameters differed by up to 0.15 for lines above 170 cm⁻¹, and mostly by up to 0.4 for those from 90 to 150, and none under 90 was compared. For a line near 90 cm⁻¹ that pressure softens fast, they were −5.9 and −4.4.", "Polar modes are taken at their transverse frequencies.", "The values leave out spin–orbit coupling."], "caution": "Some of these results are doubtful; see the notes after them.", "values": {"highest_mode_slope_cm-1_per_GPa": 2.9, "highest_mode_gruneisen_parameter": 0.25, "least_gruneisen_parameter_of_modes_from_50_cm-1": 0.19, "modes": [{"frequency_cm-1": 19, "symmetry": "Eg", "allowed_in": "Raman", "gruneisen_parameter": null, "slope_cm-1_per_GPa": null, "kinetic_energy_and_motion": "W 57%, S 29%"}, {"frequency_cm-1": 20, "symmetry": "Eu", "allowed_in": "infrared", "gruneisen_parameter": null, "slope_cm-1_per_GPa": null, "kinetic_energy_and_motion": "Mo 37%, S 34%, W 29%"}, {"frequency_cm-1": 29, "symmetry": "Eg", "allowed_in": "Raman", "gruneisen_parameter": null, "slope_cm-1_per_GPa": null, "kinetic_energy_and_motion": "Mo 46%, S 36%, W 17%"}, {"frequency_cm-1": 33, "symmetry": "A1g", "allowed_in": "Raman", "gruneisen_parameter": null, "slope_cm-1_per_GPa": null, "kinetic_energy_and_motion": "W 58%, S 28%"}, {"frequency_cm-1": 35, "symmetry": "A2u", "allowed_in": "infrared", "gruneisen_parameter": null, "slope_cm-1_per_GPa": null, "kinetic_energy_and_motion": "Mo 37%, S 34%, W 29%"}, {"frequency_cm-1": 50, "symmetry": "A1g", "allowed_in": "Raman", "gruneisen_parameter": null, "slope_cm-1_per_GPa": null, "kinetic_energy_and_motion": "Mo 47%, S 36%, W 17%"}, {"frequency_cm-1": 285, "symmetry": "Eu", "allowed_in": "infrared", "gruneisen_parameter": 0.23, "slope_cm-1_per_GPa": 1.6, "kinetic_energy_and_motion": "S 100%; stretches Mo–S"}, {"frequency_cm-1": 286, "symmetry": "Eg", "allowed_in": "Raman", "gruneisen_parameter": 0.28, "slope_cm-1_per_GPa": 2.0, "kinetic_energy_and_motion": "S 100%; stretches Mo–S"}, {"frequency_cm-1": 296, "symmetry": "Eu", "allowed_in": "infrared", "gruneisen_parameter": 0.21, "slope_cm-1_per_GPa": 1.5, "kinetic_energy_and_motion": "S 100%; stretches W–S"}, {"frequency_cm-1": 297, "symmetry": "Eg", "allowed_in": "Raman", "gruneisen_parameter": 0.26, "slope_cm-1_per_GPa": 1.9, "kinetic_energy_and_motion": "S 100%; stretches W–S"}, {"frequency_cm-1": 356, "symmetry": "Eu", "allowed_in": "infrared", "gruneisen_parameter": 0.2, "slope_cm-1_per_GPa": 1.7, "kinetic_energy_and_motion": "S 74%, W 26%; stretches W–S"}, {"frequency_cm-1": 356, "symmetry": "Eg", "allowed_in": "Raman", "gruneisen_parameter": 0.2, "slope_cm-1_per_GPa": 1.8, "kinetic_energy_and_motion": "S 74%, W 26%; stretches W–S"}, {"frequency_cm-1": 384, "symmetry": "Eg", "allowed_in": "Raman", "gruneisen_parameter": 0.2, "slope_cm-1_per_GPa": 1.9, "kinetic_energy_and_motion": "S 60%, Mo 40%; stretches Mo–S"}, {"frequency_cm-1": 384, "symmetry": "Eu", "allowed_in": "infrared", "gruneisen_parameter": 0.21, "slope_cm-1_per_GPa": 1.9, "kinetic_energy_and_motion": "S 60%, Mo 40%; stretches Mo–S"}, {"frequency_cm-1": 411, "symmetry": "A2u", "allowed_in": "infrared", "gruneisen_parameter": 0.19, "slope_cm-1_per_GPa": 1.9, "kinetic_energy_and_motion": "S 100%; stretches Mo–S"}, {"frequency_cm-1": 414, "symmetry": "A1g", "allowed_in": "Raman", "gruneisen_parameter": 0.31, "slope_cm-1_per_GPa": 3.1, "kinetic_energy_and_motion": "S 100%; stretches Mo–S"}, {"frequency_cm-1": 422, "symmetry": "A2u", "allowed_in": "infrared", "gruneisen_parameter": 0.2, "slope_cm-1_per_GPa": 2.1, "kinetic_energy_and_motion": "S 100%; stretches W–S"}, {"frequency_cm-1": 425, "symmetry": "A1g", "allowed_in": "Raman", "gruneisen_parameter": 0.32, "slope_cm-1_per_GPa": 3.4, "kinetic_energy_and_motion": "S 100%; stretches W–S"}, {"frequency_cm-1": 439, "symmetry": "A2u", "allowed_in": "infrared", "gruneisen_parameter": 0.21, "slope_cm-1_per_GPa": 2.3, "kinetic_energy_and_motion": "S 75%, W 25%; stretches W–S"}, {"frequency_cm-1": 441, "symmetry": "A1g", "allowed_in": "Raman", "gruneisen_parameter": 0.29, "slope_cm-1_per_GPa": 3.2, "kinetic_energy_and_motion": "S 75%, W 25%; stretches W–S"}, {"frequency_cm-1": 471, "symmetry": "A2u", "allowed_in": "infrared", "gruneisen_parameter": 0.2, "slope_cm-1_per_GPa": 2.3, "kinetic_energy_and_motion": "S 60%, Mo 40%; stretches Mo–S"}, {"frequency_cm-1": 473, "symmetry": "A1g", "allowed_in": "Raman", "gruneisen_parameter": 0.25, "slope_cm-1_per_GPa": 2.9, "kinetic_energy_and_motion": "S 61%, Mo 39%; stretches Mo–S"}], "bulk_modulus_GPa": 41, "percent_change_of_axes_for_1_percent_of_volume": {"a": 0.1, "c": 0.8}}, "structure": {"cell": {"a": 3.172, "c": 24.925}, "sites": [["W", "2d", "1/3", "2/3", 0.1253], ["Mo", "2d", "1/3", "2/3", 0.6247], ["S", "2d", "1/3", "2/3", 0.3128], ["S", "2d", "1/3", "2/3", 0.4377], ["S", "2d", "1/3", "2/3", 0.8121], ["S", "2d", "1/3", "2/3", 0.9374]], "relaxed_in": "r²SCAN+rVV10", "starting_structure": "a calculated one from the Alexandria database"}, "ground_state": {"method": "r²SCAN+rVV10", "program": "dft", "energy_above_hull_meV_per_atom": 0, "magnetic_order": "none"}, "notes_on_the_results": {"notes": ["The lowest frequency is too near zero to tell whether the crystal would distort, since for such a vibration a real one under 20 cm⁻¹ can't be told from an imaginary one.", "In its harmonic spectrum, by frozen waves, a mode at Γ or on the zone's boundary is too soft, beside the calculation's noise, to be sure of its frequency or that it's real.", "The remaining notes are on the crystal's structure and ground state.", "The crystal's relaxation moved far from the starting structure.", "At its size, the gap in r²SCAN+rVV10 is typically 20 to 40% too narrow, by our tests, and can be under half the real one."]}, "run_times": {"this_property": ["r²SCAN+rVV10 relaxation in a fixed cell, 5 runs (12 atoms, 225 k-points): from 6 s (2 steps) to 9 s (3 steps) on 16 vCPUs (AMD EPYC), summing to 39 s.", "r²SCAN+rVV10 finite-difference Γ-point phonons with their ground state, 3 runs (12 atoms, 144 k-points): 51 to 56 s each on 16 vCPUs (AMD EPYC), summing to 2.6 min.", "Together these used 53 vCPU-minutes."]}}